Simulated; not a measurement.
{"film": "amorphous In₂O₃", "defect": "an oxygen vacancy", "method": "Plane-wave PAW DFT in VASP 6.6.1, with the potentials In_d, Ga_d_GW, Zn, O and H, at 450 eV, in a periodic amorphous cell of about 72 metal atoms, made self-consistent at the one k-point (¼, ¼, ¼). Each run begins with a rough one in PBEsol, which in a charged cell gives a BRMIX warning, as it starts from neutral atoms. Every run is a single point at a structure that r²SCAN relaxed in our DFT code, in a cell that a learned potential had quenched. A defect's structure is a minimum from a search about one site. It needn't be the lowest there, nor its charge the stable one. The cell has one defect for about 100 O, and a uniform background cancels any charge. Its O are matched to the perfect film's by the least movement, which also names any vacant site, and a distance from the defect is from the nearest of that site and its H. The O K edge is the absorption of X-rays by one O's 1s electron, in the dipole approximation, as the mean of three polarisations. The cell is made self-consistent, without spin, with a whole 1s electron or half of one taken from that O and from the cell, in the meta-GGA r²SCAN or LAK. With that density held, the empty levels are found at four special k-points. A line's energy is its level, plus the cost in total energy of the whole hole in the same functional, plus one constant for each method, which puts crystalline ZnO's highest peak at 537.6 eV, the median of seven published spectra, which span 1.1 eV. Lines are Gaussians, 1 eV wide at half height, and there are no vibrations or excitations of a second electron. Everything is for 528 to 548 eV. The edge is where the cross-section first reaches 0.25 Mb, the mean energy is weighted by it, and a peak is a maximum that stands out by 3% of the highest. An initial-state shift is the depth of r²SCAN's 1s level with no hole, less the mean in the perfect cell. For that, the levels of the half of the atoms that lie furthest from the defect are aligned with the perfect cell's. The O is the hydroxyl's, or at a vacancy the one within 4 Å whose level the vacancy changes most, up or down. It's compared with the O at the same site of the perfect film. A film's spectrum would be the mean over all its O. In, Ga and Zn count as bonded to O within 2.65, 2.35 and 2.5 Å, and to H within 2.45, 2.2 and 2.25, and H to O within 1.3.", "film's_making": "The film is modelled by 7 cubic, periodic and stoichiometric cells of 180 atoms, with no surface and no hydrogen of their own. A learned potential cooled each from a melt, at 30 K/ps from 1,900 to 700 K, at no pressure. Most compositions were cooled more slowly, but those like this one then tend to crystallise. 5 more of this film's cells were dropped for beginning to crystallise. r²SCAN relaxed the cells to zero pressure, though a cube keeps a shear stress of about 1 GPa, and aged them: it put a vacancy (neutral, and +2) or a proton at each O, or a hydride beside each metal atom, relaxed, undid that and relaxed again, and kept any form that was over 0.04 eV lower with no O–O or metal–metal bond. A wider search can still find lower ones. A sputtered or ALD film isn't made so, and its structure may differ.", "known_errors": "At three sites in r²SCAN with a whole hole, a 3×3×3 mesh in place of the four k-points changed the cross-section by 1% on average, and moved the edge and peaks by at most 0.1 eV, though a faint peak can come or go. No larger cell was tried, and no second code has repeated a spectrum.", "lab_check": "Six measured peaks of crystalline β-Ga₂O₃, In₂O₃ and Mg(OH)₂ were compared with our nearest ones. On the scale that we had fixed beforehand, from the highest peaks of ZnO and MgO, r²SCAN's with a whole hole were 1.0 eV off on average, or 30% of the peaks' spacing, which misses our bar of 15%. That matched different peaks of MgO, so after seeing the spectra we set the scale here on ZnO alone. On it the miss is 0.5 eV (15%) with a whole hole in either functional, which is no fresh test. Half a hole does as well on the oxides, but gives no separate first peak in the hydroxide. The heights weren't checked, and we found no measured spectrum of a film like these or of a defect.", "series": "O K edges: oxygen vacancies in amorphous In₂O₃", "cell": {"name": "cell 7, site 91", "atoms_with_no_defect": "In72 O108", "side_Å": 13.59, "film's_density_g/cm³": 6.77}, "charge": "0", "metals_about_the_vacant_site_in_the_perfect_film": "In4", "atoms_within_4_Å_of_the_defect_or_described_below,_by_their_numbers_in_this_cell,_xyz_in_Å": "the vacant site: 0.00 0.00 0.00; In 37: 0.88 -0.22 1.50; In 9: 0.70 1.15 -1.41; In 6: -0.11 -2.00 -0.86; O 111: -1.10 0.55 2.27; O 162: -2.24 -1.19 -0.79; O 154: 0.61 -2.42 1.08; O 103: -0.08 -0.78 -2.64; In 10: -2.76 0.08 1.01; O 89: -1.42 1.76 -1.99; O 101: 0.81 3.04 -0.48; O 104: 1.31 1.72 2.46; O 107: 2.15 -2.46 -1.32; In 49: -2.12 -0.10 -2.83; O 77: 2.87 0.91 -1.85; O 177: 2.98 -0.95 1.75; O 82: -2.43 -1.66 2.05; In 52: 2.14 3.16 1.08", "about_this_form": ["In r²SCAN this form's highest filled level lies over the conduction edge or within 0.3 eV of it, so in a larger cell the band may take its electrons."], "O": "atom 103", "is": "the most changed O within 4 Å", "neighbours_(and_how_many_O_each_metal_has)": "In at 2.15 Å (5 O), In at 2.16 Å (6 O), In at 2.18 Å (6 O), In at 2.42 Å (5 O)", "from_the_defect_Å": 2.75, "in_the_perfect_film": "In at 2.13 Å (6 O), In at 2.15 Å (6 O), In at 2.21 Å (6 O), In at 2.46 Å (6 O)", "moved_from_there_Å": 0.09, "initial-state_shift_in_r²SCAN_eV": 0.26, "of_which_the_change_from_the_perfect_film_eV": 0.22, "absorption_in_the_perfect_film": {"cross-section_in_Mb_at_every_0.5_eV_from_528_eV": {"r²SCAN, whole hole": "0.00 0.00 0.00 0.00 0.01 0.03 0.09 0.20 0.40 0.73 1.05 1.14 0.93 0.70 0.52 0.46 0.50 0.62 0.75 0.77 0.80 0.88 0.85 0.76 0.61 0.53 0.52 0.45 0.35 0.28 0.27 0.31 0.32 0.29 0.25 0.24 0.27 0.30 0.31 0.30 0.31", "r²SCAN, half a hole": "0.00 0.00 0.00 0.01 0.03 0.08 0.14 0.25 0.43 0.72 1.05 1.18 1.06 0.81 0.59 0.51 0.60 0.76 0.82 0.84 0.95 1.03 1.06 0.96 0.80 0.77 0.74 0.59 0.43 0.37 0.39 0.40 0.37 0.31 0.28 0.30 0.34 0.35 0.33 0.34 0.34", "LAK, whole hole": "0.00 0.00 0.00 0.00 0.01 0.03 0.09 0.20 0.40 0.71 1.00 1.07 0.89 0.70 0.55 0.48 0.49 0.58 0.69 0.71 0.76 0.84 0.82 0.76 0.63 0.51 0.49 0.44 0.35 0.28 0.27 0.31 0.32 0.29 0.24 0.24 0.27 0.30 0.30 0.30 0.31"}, "peaks_in_eV_(and_Mb)": {"r²SCAN, whole hole": "533.4 (1.15), 538.6 (0.88), 543.8 (0.32)", "r²SCAN, half a hole": "533.5 (1.18), 538.9 (1.07)", "LAK, whole hole": "533.4 (1.08), 538.6 (0.84), 543.9 (0.33)"}, "edge_eV": {"r²SCAN, whole hole": 531.67, "r²SCAN, half a hole": 531.51, "LAK, whole hole": 531.66}, "mean_energy_eV": {"r²SCAN, whole hole": 538.13, "r²SCAN, half a hole": 538.3, "LAK, whole hole": 538.15}}, "absorption_with_the_defect": {"cross-section_in_Mb_at_every_0.5_eV_from_528_eV": {"r²SCAN, whole hole": "0.00 0.00 0.00 0.01 0.03 0.09 0.17 0.31 0.57 0.84 0.98 0.95 0.74 0.56 0.53 0.55 0.51 0.54 0.65 0.70 0.75 0.84 0.83 0.74 0.62 0.54 0.52 0.49 0.40 0.31 0.30 0.33 0.33 0.29 0.26 0.28 0.30 0.32 0.32 0.32 0.32", "r²SCAN, half a hole": "0.00 0.00 0.01 0.05 0.11 0.16 0.25 0.44 0.63 0.84 1.06 1.05 0.85 0.68 0.66 0.60 0.57 0.65 0.71 0.74 0.88 0.99 1.01 0.93 0.80 0.73 0.71 0.62 0.46 0.39 0.41 0.41 0.36 0.32 0.32 0.34 0.36 0.36 0.35 0.35 0.35", "LAK, whole hole": "0.00 0.00 0.00 0.01 0.04 0.10 0.17 0.30 0.56 0.82 0.95 0.90 0.70 0.55 0.53 0.55 0.49 0.51 0.61 0.65 0.71 0.81 0.80 0.73 0.62 0.52 0.50 0.48 0.40 0.32 0.30 0.33 0.33 0.28 0.26 0.28 0.29 0.31 0.31 0.32 0.32"}, "peaks_in_eV_(and_Mb)": {"r²SCAN, whole hole": "533.1 (0.99), 538.7 (0.85), 543.7 (0.34)", "r²SCAN, half a hole": "533.2 (1.09), 538.8 (1.02)", "LAK, whole hole": "533.1 (0.96), 535.4 (0.55), 538.7 (0.82), 543.7 (0.34)"}, "edge_eV": {"r²SCAN, whole hole": 531.34, "r²SCAN, half a hole": 531.01, "LAK, whole hole": 531.35}, "mean_energy_eV": {"r²SCAN, whole hole": 538.16, "r²SCAN, half a hole": 538.18, "LAK, whole hole": 538.18}}, "change_from_the_perfect_film_eV": {"edge": {"r²SCAN, whole hole": -0.33, "r²SCAN, half a hole": -0.51, "LAK, whole hole": -0.31}, "mean energy": {"r²SCAN, whole hole": 0.03, "r²SCAN, half a hole": -0.12, "LAK, whole hole": 0.03}}, "run_times": ["r²SCAN ground state, with core levels and field gradients, in VASP, 2 runs (179 to 180 atoms): 506 to 1,005 s each on 16 vCPUs (AMD EPYC, Intel Xeon).", "r²SCAN single point with a core hole, and its absorption at that density, in VASP, 2 runs (179 to 180 atoms): 2,308 to 2,653 s each on 16 vCPUs (AMD EPYC, Intel Xeon).", "r²SCAN single point with half a core hole, and its absorption at that density, in VASP, 2 runs (179 to 180 atoms): 2,167 to 2,323 s each on 16 vCPUs (AMD EPYC, Intel Xeon).", "LAK single point with a core hole, and its absorption at that density, in VASP, 2 runs (179 to 180 atoms): 2,466 to 2,841 s each on 16 vCPUs (AMD EPYC, Intel Xeon).", "LAK ground state, with core levels and field gradients, in VASP, 2 runs (179 to 180 atoms): 756 to 981 s each on 16 vCPUs (AMD EPYC)."]}